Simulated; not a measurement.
{"formula": "BaHfF6", "space_group": "Cmme", "property": "Seebeck coefficient against doping and temperature", "of": {"carriers": "holes"}, "method": {"name": "Boltzmann equation at a constant relaxation time, on r²SCAN's bands with spin–orbit coupling", "program": "The DFT code and BoltzTraP2 26.3.1", "known_error": "In our only tests with gaps over 1 eV in r²SCAN, on three oxides and TiCoSb, whose gaps reach 2.2 eV, it fell short of all 14 measured coefficients, typically by a third."}, "notes": ["BoltzTraP2 interpolated the bands from 89 k-points that symmetry leaves distinct, and misses further points near the edges by about 1 meV.", "Each mass is that of one parabolic band with as many holes and the same conductivity or Seebeck coefficient.", "The values without an axis are for grains of all orientations side by side.", "While one sign of carrier conducts, the coefficient depends on how the relaxation time changes with energy, and not on its length. The second set of values has scattering in proportion to the density of states, which in doped crystals missed measurements by more, nearly always falling short, and sometimes had the wrong sign.", "Doping only moves the Fermi level in the static crystal's bands, which is crude at 10²¹ per cm³. Phonon drag and polarons are left out, and whether the crystal can be so doped or so heated isn't calculated.", "The remaining notes are on the crystal's structure and ground state.", "The gap of a halide in r²SCAN is typically 25 to 35% too narrow, by our tests.", "With spin–orbit coupling a gap in r²SCAN is usually too narrow, so it needn't be nearer the real one than the gap without."], "caution": "Some of these results are doubtful; see the notes after them.", "values": {"net_doping_per_cm3": [1e+18, 1e+19, 1e+20, 1e+21], "seebeck_coefficient_microvolt_per_K": {"300 K": [689, 491, 298, 132], "600 K": [799, 601, 403, 214], "900 K": [858, 659, 461, 266]}, "seebeck_coefficient_with_scattering_by_density_of_states_microvolt_per_K": {"300 K": [596, 398, 207, 56], "600 K": [715, 517, 320, 132], "900 K": [782, 584, 386, 192]}, "seebeck_coefficient_by_axis_microvolt_per_K": {"a": {"300 K": [687, 489, 296, 124], "600 K": [784, 586, 388, 196], "900 K": [839, 641, 442, 247]}, "b": {"300 K": [696, 499, 312, 198], "600 K": [859, 661, 464, 276], "900 K": [910, 712, 513, 317]}, "c": {"300 K": [700, 503, 311, 160], "600 K": [842, 644, 447, 260], "900 K": [898, 700, 502, 306]}}, "conductivity_over_relaxation_time_1e18_per_ohm_m_s": {"300 K": [0.0088, 0.088, 0.85, 6.7], "600 K": [0.0048, 0.048, 0.47, 4.2], "900 K": [0.003, 0.03, 0.3, 2.8]}, "conductivity_over_relaxation_time_by_axis_1e18_per_ohm_m_s": {"a": {"300 K": [0.022, 0.22, 2.1, 17], "600 K": [0.011, 0.11, 1.1, 9.4], "900 K": [0.0063, 0.063, 0.63, 5.7]}, "b": {"300 K": [0.0016, 0.016, 0.15, 1.2], "600 K": [0.0012, 0.012, 0.12, 1.2], "900 K": [0.00098, 0.0098, 0.098, 0.96]}, "c": {"300 K": [0.0032, 0.031, 0.3, 2.5], "600 K": [0.0022, 0.022, 0.22, 2.0], "900 K": [0.0017, 0.017, 0.17, 1.6]}}, "fermi_level_below_the_valence_band_top_eV": {"300 K": [-0.14, -0.08, -0.02, 0.06], "600 K": [-0.36, -0.25, -0.13, 0.0], "900 K": [-0.62, -0.44, -0.26, -0.08]}, "conductivity_mass_in_electron_masses": {"300 K": [3.2, 3.2, 3.3, 4.2], "600 K": [5.9, 5.9, 6.0, 6.7], "900 K": [9.4, 9.4, 9.5, 10]}, "seebeck_mass_in_electron_masses": {"300 K": [4.6, 4.6, 4.7, 5.1], "600 K": [5.3, 5.3, 5.3, 5.4], "900 K": [5.6, 5.6, 5.6, 5.6]}, "highest_power_factor_over_relaxation_time_1e10_W_per_m_K2_s": {"300 K": 12, "600 K": 19, "900 K": 20}, "doping_at_that_power_factor_per_cm3": {"300 K": 7e+20, "600 K": 1e+21, "900 K": 1e+21}, "seebeck_coefficient_at_that_power_factor_microvolt_per_K": {"300 K": 154, "600 K": 214, "900 K": 266}, "gap_of_these_bands_eV": 7.92}, "structure": {"cell": {"a": 7.578, "b": 11.487, "c": 5.459}, "sites": [["Ba", "4g", 0, 0.25, 0.4375], ["Hf", "4a", 0.25, 0, 0], ["F", "8m", 0, 0.0656, 0.1571], ["F", "16o", 0.1922, 0.1259, 0.7525]], "relaxed_in": "r²SCAN", "starting_structure": "a calculated one from the Materials Project"}, "ground_state": {"method": "r²SCAN", "program": "dft", "energy_above_hull_meV_per_atom": 9, "magnetic_order": "none"}, "notes_on_the_results": {"notes": ["The bands have a gap of 7.92 eV, against a gap of 8.05 eV without spin–orbit coupling.", "Within 0.3 eV of their top, the valence bands have maxima at Γ (one valley), at the zone-boundary point k = (0, 1, 0.5) (one valley, 0.06 eV lower), at Γ (one valley, 0.11 eV lower), at the zone-boundary point k = (0, 1, 0.5) (one valley, 0.11 eV lower) and further off at other points. Here k is in the reciprocal axes of the conventional cell. Valleys with a barrier of under 15 meV between them count as one.", "The highest power factor is sought among the dopings of 10¹⁷ to 10²¹ per cm³ that give the coefficient the carriers' own sign, and leave the Fermi level within 0.5 eV of the gap. At 600 and 900 K it is still rising at one of those limits.", "The remaining notes are on the crystal's structure and ground state.", "The crystal lies 9 meV per atom above another structure of this formula, one built by analogy with a form of BaZrF₆, in space group P2_1/c."]}, "run_times": {"this_property": ["r²SCAN+SOC single point with band energies, 2 runs (16 atoms, 48 k-points): 21 s (bands at 42 k-points) and 40 s (bands at 83 k-points) on 16 vCPUs (AMD EPYC).", "BoltzTraP2, band interpolation and Boltzmann transport (16 atoms, 25 bands, 89 irreducible k-points): 8 s on 4 vCPUs (AMD EPYC).", "BoltzTraP2, band interpolation and search for valleys (16 atoms, 25 bands, 89 irreducible k-points): 3 s on 4 vCPUs (AMD EPYC).", "Together these used 17 vCPU-minutes."]}}